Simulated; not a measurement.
{"fragment": "CHC(CF3)O", "formula": "C3HOF3", "face": "Rh(211)", "about": "Part of a network of reactions for the thermal atomic layer deposition of Rh on itself. The slab was cut from the crystal at rev-vdW-DF2's lattice (a = 3.811 Å), and is 8.4 Å thick, with its lowest 50% of atoms held. It has (111) terraces three atoms wide, between (100) steps. In rev-vdW-DF2's tests of this slab with Cl, CO and an adatom, a finer k-mesh than the energies' moved an energy of adsorption by up to 0.02 eV (1.3%), a wider cell (where the site was the same) by 0.006 eV (0.4%), and more held layers by 0.03 eV (1.7%), where the percentages are of those energies' mean size. The clean slab has no moment in rev-vdW-DF2, but r²SCAN+rVV10 has a magnetic state that is 2 meV an atom lower, which isn't used.", "method": "Plane-wave PAW DFT. rev-vdW-DF2 made the structures and vibrations, from starts that learned potentials proposed, and r²SCAN+rVV10, optB88-vdW and RPBE are single points on those structures. optB88-vdW is close kin to rev-vdW-DF2, so their agreement shows little, and RPBE has no dispersion, so it binds large fragments too weakly. A star marks what is adsorbed. Each fragment is alone in its cell on a clean face, where a film that grows is crowded and rough. Energies are electronic, with no zero-point energy unless they say so. The slab is Rh72, with its lowest 36 atoms held, in a cell of 1.07 nm² by 25 Å, with a dipole correction. Its k-mesh is 2×2 shifted for structures and 3×3 for energies, which are extrapolated from a Gaussian smearing of 0.2 eV. Each energy had a search for lower electronic states. rev-vdW-DF2's also tested for a magnet, and the other methods have spin only where it found one. Free molecules and solids were relaxed in rev-vdW-DF2 too, in cells and meshes of their own, and each method has one cutoff for them and the slab. Atoms count as bonded within 1.22 times the sum of their covalent radii plus 0.1 Å, and hollows of different stacking aren't told apart. Wavenumbers are with the slab held still, so by the reduced mass the stretch of a bond to one of its atoms is too low, by up to about half where that atom is much the lighter.", "search": "The learned potential PET-MAD relaxed 112 starts, which were made by docking it at random sites. It then tried 96 changes to the lowest. Another learned potential relaxed 144 more starts. DFT relaxed 5 of the proposed structures.", "known_errors": ["Against 9 binding energies of H, O and small molecules on Ru, Rh and Ir, derived from measurements, the mean absolute error was 0.33 eV (29% of the mean size) in rev-vdW-DF2, 0.49 (43%) in r²SCAN+rVV10, 0.33 (29%) in optB88-vdW and 0.29 (25%) in RPBE. In rev-vdW-DF2, all of them were too strong. RPBE's error is mostly that of NH₃ and two alkanes, which it binds too weakly or not at all. In rev-vdW-DF2, 7 differences between them of over 0.2 eV (0.61 on average) were 25% off, and 100% had the right sign. So rev-vdW-DF2 missed our pass mark (0.2 eV and 25%, with differences under 50% off and 85% right in sign). Trends between faces are barely tested. No measured case had a halogen, a precursor or a large ligand, or was on Mo or a compound.", "A random 75 early fragments were searched again, about three times as hard and from another seed. In rev-vdW-DF2 that found a state over 0.1 eV lower (3% of a mean formation energy) in 6 of them, by at most 0.8 eV. The larger ones among them had had about 50 to 65 starts on PET-MAD, where later ones have 112."], "first_starts_that_became_something_else_on_PET-MAD": {"CC(CF3)O* + H*": 2, "CHC(CF)O* + 2 F*": 1}, "formation_energy_eV": {"reaction": "3 CH4(g) + H2O(g) + 3 HF(g) → CHC(CF3)O* + 8 H2(g)", "rev-vdW-DF2": 4.57, "r²SCAN+rVV10": 4.72, "optB88-vdW": 4.46, "RPBE": 6.35, "range": "1.89 eV, 38% of their mean size (0.26 eV without RPBE)", "signs": "agree"}, "in_rev-vdW-DF2": {"bonded": "C to 2 Rh; C to 1 Rh; O to 1 Rh", "bonds_to_the_slab_Å": {"C1–Rh(s)": [2.01, 2.1], "C3–Rh(s)": [2.27], "O4–Rh(s)": [2.0]}, "own_bonds_Å": {"C1–H2": 1.1, "C1–C3": 1.43, "C3–O4": 1.32, "C3–C5": 1.54, "C5–F6": 1.35, "C5–F7": 1.36, "C5–F8": 1.35}, "bader_charge_e": -0.64, "bader_charges_e": {"C1": -0.22, "H2": 0.07, "C3": 0.62, "O4": -0.99, "C5": 1.76, "F6": -0.61, "F7": -0.64, "F8": -0.63}, "work_function_eV": {"clean": 5.15, "with_it": 5.6}, "d_band_centre_of_the_bonded_atoms_when_clean_eV": -1.69, "largest_move_of_a_slab_atom_Å": 0.16, "wavenumbers_cm-1": "34 40 45 121 148 183 263 358 393 441 500 533 613 633 648 768 772 1006 1075 1107 1134 1232 1294 2995", "poses_and_their_eV_above_it_on_the_structures_mesh": [["C to 2 Rh; C to 1 Rh; O to 1 Rh", 0.0], ["C to 2 Rh; C to 1 Rh; O to 2 Rh", 0.01], ["C to 3 Rh; H to 1 Rh; C to 1 Rh; O to 2 Rh", 0.02], ["C to 2 Rh; O to 1 Rh", 0.03], ["C to 2 Rh; C to 1 Rh; O to 2 Rh", 0.03]], "structure_Å": "C1 0.00 0.00 0.76; H2 -0.52 0.82 1.28; C3 0.41 -1.09 1.60; O4 1.44 -1.90 1.42; C5 -0.09 -1.13 3.05; F6 0.85 -0.63 3.88; F7 -1.22 -0.40 3.24; F8 -0.36 -2.40 3.44; Rh(s) 0.31 0.21 -1.21; Rh(s) -1.19 -1.59 0.07; Rh(s) 0.95 -3.26 0.03"}, "run_times": ["a search for a fragment's poses with the learned potential PET-MAD (80 atoms): 574 s on 16 vCPUs (AMD EPYC).", "relaxations with a learned potential, and not DFT (80 atoms): 23 s on one shared H100.", "rev-vdW-DF2 relaxation of a slab, 6 runs (72 to 80 atoms): 34 to 340 s each on 16 vCPUs (AMD EPYC, Intel Xeon).", "rev-vdW-DF2 single point on a slab, with a search for lower electronic states, 4 runs (72 to 80 atoms): 25 to 632 s each on 16 vCPUs (AMD EPYC, Intel Xeon).", "r²SCAN+rVV10 single point on a slab, with a search for lower electronic states, 2 runs (72 to 80 atoms): 122 to 434 s each on 16 vCPUs (AMD EPYC, Intel Xeon).", "optB88-vdW single point on a slab, with a search for lower electronic states, 2 runs (72 to 80 atoms): 38 to 52 s each on 16 vCPUs (AMD EPYC).", "RPBE single point on a slab, with a search for lower electronic states, 2 runs (72 to 80 atoms): 29 to 51 s each on 16 vCPUs (AMD EPYC).", "rev-vdW-DF2 force constants of an adsorbate by finite differences in the DFT code, 2 runs (80 atoms): 476 to 953 s each on 16 vCPUs (AMD EPYC, Intel Xeon)."]}